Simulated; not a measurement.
{"formula": "RbI", "space_group": "Fm-3m", "property": "the electronic and static permittivities, Born charges and optical vibrations at Γ", "method": {"name": "the dielectric response, starting from the crystal as relaxed in r²SCAN", "program": "our DFT code", "run_in": "r²SCAN", "as_run": ["Our DFT code calculated the response to a field and the vibrations at Γ by perturbation theory in r²SCAN, for the relaxed crystal."], "by_quantity": ["birefringence: r²SCAN, of the electrons alone, at long wavelengths; in size", "refractive index: r²SCAN, of the electrons alone, at long wavelengths"], "in_general": "Perturbation theory gives the electronic permittivity and, except in most magnets, the Born charges. Where it can't take the ground state's functional, another stands in. Harmonic vibrations give the ions' part. Against measurements, r²SCAN's electronic permittivity was typically 5% off (HSE06's 2%), at worst 31% high or 66% low, and the top frequency 3%. Across 120 crystals, r²SCAN's static permittivity was typically 4% off below 20, and 21% above. Our DFT code gives the electrons' response and force constants. A repeat uses VASP. Our own scripts take slopes where runs give only forces or Berry phases, impose symmetry and sum rules, find the modes, and apply Gonze and Lee's formulas."}, "notes": ["Our DFT code calculated the response to a field and the vibrations at Γ by perturbation theory in r²SCAN, for the relaxed crystal."], "structure": {"cell": {"a": 7.4}, "sites": [["Rb", "4a", 0, 0, 0], ["I", "4b", 0.5, 0.5, 0.5]], "relaxed_in": "r²SCAN", "starting_structure": "a measured one from the Crystallography Open Database"}, "values": {"electronic_permittivity": 2.64, "static_permittivity": 4.8, "refractive_index": 1.625, "birefringence": 0, "lowest_optical_vibration_at_Γ_in_cm⁻¹": 75, "highest_vibration_at_Γ_without_the_longitudinal_shift_in_cm⁻¹": 75, "highest_vibration_at_Γ_with_the_longitudinal_shift_in_cm⁻¹": 101}, "notes_on_the_results": {"notes": ["Electronic permittivity ε∞, with the ions held: 2.64. Well below the gap and above the vibrations, the mean gives a refractive index of 1.625.", "Born charges in e, as means over directions: Rb +1.14, I −1.14.", "Static permittivity, with the ions free and the cell held: 4.84. The ions' part comes from the vibration at 75 cm⁻¹, whose kinetic energy is 60% Rb and 40% I.", "Optical vibrations at Γ, without the longitudinal shift, in cm⁻¹: 75* (×3). Those marked * are infrared-active. With the field that a long polar wave brings, the highest frequency in any direction is 101 cm⁻¹."]}, "run_times": {"this_calculation": ["Our DFT code, r²SCAN DFPT Γ-point phonons, permittivity and Born charges with their ground state (2 atoms, 5×5×5 k-mesh, 6×6×6 k-mesh for the field's response in a reduced basis): 2.5 min on 4 vCPUs (Intel Xeon)."]}}